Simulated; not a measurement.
{"material": "amorphous Hf₀.₇Ga₀.₃O₁.₃₅N₀.₃₄ on 4H-SiC", "family": "amorphous insulators on GaN and silicon carbide", "design": {"channel": "4H-SiC", "host": "Hf", "guest": "Ga", "share": 0.3, "nitrogen": 0.2}, "what": "band alignment of amorphous Hf₀.₇Ga₀.₃O₁.₃₅N₀.₃₄ on 4H-SiC(0001)", "method": "The line-up is the mean of 10 stacks in r²SCAN, and the insulator's edges are the median of 6 vibrating cells in dielectric-dependent PBE0. All were quenched with the learned potential PET-MAD. The channel's edges are HSE06's, with spin–orbit coupling. The code is our DFT code, but for the channel's lattice and spin–orbit shift and the permittivity, which are VASP's. The interfaces are abrupt, with no interlayer. A stack has a gap if r²SCAN gives it over 0.3 eV at its one k-point. The others are averaged in, and the barriers are unsound if they are the majority. The optical permittivity is from r²SCAN in VASP.", "check_against_measurements": {"summary": "Barriers for holes were compared with 18 photoemission values from three groups, mostly of simple oxides on GaN. A change of insulator within one group's values was 0.63 eV off, against 1.03 eV for predicting no change, but among the metal oxides alone it was hardly better than predicting no change. Barriers for electrons failed the same check (1.6 eV off, no better than no change), and oxynitrides, the interface's own dipole and the other properties are unchecked.", "properties": {"barrier for holes": {"bar": "missed, with an error in a change of 0.63 eV, where 0.5 was allowed and predicting no change gives 1.03", "least_change_taken_as_resolved": "0.65 eV"}}, "failed": {"barrier for electrons": "an error in a change of 1.63 eV, against a bar of 0.50 and 1.60 for predicting no change"}}, "known_limit": "Against 12 measured cases on GaN and SiC, ten of this method's conduction edges were within about 0.8 eV, as often high as low. MgO's was about 3 eV too low, and that of an oxide of Al and Ti 1.5 eV too high. So a change in the barrier for electrons between insulators was no better than predicting none.", "caveats": ["By our own rule, a cell is partly crystallised if its cations' strongest Bragg peak is over half a perfect crystal's. Glassy ones have 0.15 to 0.4 of it, and some lie between.", "The hybrid's gaps of these glasses can miss those of real films by about 2 eV either way. Silica's is 9.9 eV against a measured 8.9 (Afanas'ev and Stesmans, 2000), and MgO's barriers on GaN are 2.3 eV for holes and 0.1 for electrons, against a measured 1.2 and 2.8 (Supardan and colleagues, 2019)."], "against_photoemission": "This very pair wasn't compared. In the check's HfO₂ on 4H-SiC, the insulator's conduction edge over the channel's valence edge is 0.23 eV above one group's measured value, and the barrier for holes is 0.57 eV above one group's measured value. Nitrogen moves the valence edge, and this design may miss by another amount.", "percent_of_stacks_with_a_gap": 100.0, "channel_gap_ev": 3.137, "values": {"electron_barrier_ev": 0.26, "hole_barrier_ev": 1.193, "insulator_gap_ev": 4.59, "density_g_cm3": 8.15, "optical_permittivity": 4.391}, "standard_errors_of_sampling": {"electron_barrier_ev": 0.078, "hole_barrier_ev": 0.099, "insulator_gap_ev": 0.057, "density_g_cm3": 0.165, "optical_permittivity": 0.087}, "partly_crystallised_but_counted_with_the_rest": {"stacks": "2 of 10", "cells_of_the_glass": "0 of 6"}, "definitions": "The barrier for holes is the channel's valence edge less the insulator's, and that for electrons is the insulator's conduction edge less the channel's. By our own rule, the glass's valence edge passes over one filled level for every 20 anions, which in oxides usually puts it 0.2 to 0.7 eV under the highest, and with nitrogen can put it further. Its conduction edge passes over up to as many empty levels that are spread over fewer than ten atoms.", "run_times": ["r²SCAN and HSE06 on the channel's crystal in our DFT code (8 atoms): 8 s on 16 vCPUs (Intel Xeon).", "melt, quench and vibrations of the glass with PET-MAD, 6 runs (107 atoms): 1,908 to 2,082 s each on 4 vCPUs (AMD EPYC).", "r²SCAN relaxation of the glass in our DFT code, 6 runs (107 atoms): 168 to 627 s each on 16 vCPUs (AMD EPYC, Intel Xeon).", "levels of the glass in our DFT code, once with HSE06 and twice with dielectric-dependent PBE0, 6 runs (107 atoms): 485 to 1,202 s each on 16 vCPUs (AMD EPYC, Intel Xeon).", "melt and quench of the insulator on the channel with PET-MAD, 10 runs (278 atoms): 1,210 to 4,407 s each on 16 vCPUs (AMD EPYC).", "r²SCAN relaxation of the stack in our DFT code, 10 runs (374 atoms): 203 to 678 s each on 16 vCPUs (AMD EPYC, Intel Xeon)."]}